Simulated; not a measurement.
{"formula": "KCuNpS3", "space_group": "Cmcm", "property": "phonon spectrum", "method": {"name": "harmonic phonons by finite displacements in r²SCAN", "program": "The DFT code for the forces and phonopy 4.13 for the interpolation, with our own scripts for the force constants and sums", "known_error": "In our tests of r²SCAN on magnetic insulators, mostly with a U, the highest optical frequency at Γ, without any longitudinal shift, was typically 1% from the measured one and at worst 35% (17 crystals), and the entropy, which lacks the spins' part, up to 22% too low (4)."}, "notes": ["The force constants are from frozen waves at 6 distinct wavevectors, on a superlattice that is at least 7 Å across.", "The LO–TO splitting is from Born charges and ε∞ found by perturbation theory with PBEsol+U, on the crystal as relaxed in PBEsol+U, with a U of 4 eV on Np, so the longitudinal modes and the highest frequency are less sure than the rest.", "On a superlattice under 10 Å across the displacements may be off by 5% or more, since it has few of the long waves on which they rest.", "The sums over the modes are given whether or not the crystal survives to each temperature, and leave out anharmonicity, thermal expansion and the spins' part.", "An instability between the calculated wavevectors could be missed, as could a weak one to a uniform strain.", "The Debye temperature is that of a Debye spectrum with the same mean frequency, and can lie far from the usual one, which rests on the sound waves.", "The dispersion's lines are in the reciprocal axes of the conventional cell, and run from Γ up to the wave that doubles the primitive cell. A point with * is interpolated, which is least sure for the lowest branches, and can make a real mode imaginary. At ζ = 0 the longitudinal modes have their shift for that direction. On a superlattice under 10 Å across, a low mode with * can be off by half or more, as one was in our test of HfVGe. Here the interpolation may well make the lowest modes too soft.", "Wavevectors q are in the reciprocal axes of the conventional cell. After ≡ comes the shortest equivalent one.", "The vibrations are calculated without spin–orbit coupling, which can shift them with such heavy atoms.", "We haven't tested the vibrations of any compound of Np, Pu, Am or Cm against measurement.", "The remaining notes are on the crystal's structure and ground state.", "A partly filled 5f shell has several states in r²SCAN, and a calculation can end in one that is up to 0.1 eV per atom above the lowest, with another gap and another ranking of the magnetic orders.", "The ground state's moments on neptunium are the spins alone, without the orbital moments that spin–orbit coupling brings. The real moments on neptunium, and their order, may be quite different, or they may vanish.", "r²SCAN puts the filled 5f levels of neptunium too high and the empty ones too low, so the real gap may be much wider than r²SCAN's.", "r²SCAN can choose the wrong magnetic order, or give one to a crystal that really has none."], "caution": "Some of these results are doubtful; see the notes after them.", "structure": {"cell": {"a": 3.982, "b": 13.916, "c": 10.31}, "sites": [["K", "4c", 0, 0.2569, 0.25], ["Cu", "4c", 0, 0.5329, 0.25], ["Np", "4a", 0, 0, 0], ["S", "4c", 0, 0.939, 0.25], ["S", "8f", 0, 0.3768, 0.5644]], "relaxed_in": "r²SCAN", "starting_structure": "a measured one from the Crystallography Open Database"}, "values": {"has_imaginary_modes": false, "highest_frequency_cm-1": 321, "optical_frequencies_at_gamma_cm-1": [51, 62, 72, 80, 81, 82, 94, 95, 102, 104, 121, 123, 124, 127, 131, 208, 209, 210, 215, 220, 223, 227, 230, 233, 244, 252, 257, 263, 277, 282, 289, 291, 321], "frequencies_at_zone_boundary_cm-1": {"q = (1, 0, 0) ≡ (0, 1, 0)": [14, 31, 39, 45, 63, 70, 76, 87, 90, 92, 94, 95, 103, 109, 118, 132, 139, 139, 207, 208, 208, 216, 221, 225, 229, 230, 234, 240, 257, 258, 267, 272, 292, 295, 296, 320], "q = (0, 0, 1/2)": [23, 23, 40, 40, 69, 69, 88, 88, 91, 91, 92, 92, 103, 103, 125, 125, 136, 136, 209, 209, 211, 211, 224, 224, 230, 230, 238, 238, 255, 255, 276, 276, 287, 287, 320, 320], "q = (1, 0, 1/2) ≡ (0, 1, 1/2)": [37, 37, 48, 48, 67, 67, 85, 85, 91, 91, 92, 92, 99, 99, 118, 118, 141, 141, 207, 207, 211, 211, 226, 226, 230, 230, 237, 237, 255, 255, 273, 273, 291, 291, 316, 316], "q = (1/2, 1/2, 0)": [64, 66, 67, 69, 84, 88, 89, 102, 105, 107, 110, 117, 117, 118, 125, 130, 132, 143, 216, 219, 220, 225, 225, 229, 239, 241, 242, 245, 251, 272, 273, 275, 276, 276, 281, 314], "q = (1/2, 1/2, 1/2)": [66, 66, 69, 69, 88, 88, 96, 96, 106, 106, 112, 112, 118, 118, 127, 127, 137, 137, 218, 218, 220, 220, 234, 234, 234, 234, 246, 246, 255, 255, 275, 275, 276, 276, 303, 303]}, "dispersion_cm-1": {"(ζ, 0, 0)": {"ζ = 0": [0, 0, 0, 51, 62, 72, 80, 81, 82, 94, 95, 102, 105, 121, 123, 124, 127, 131, 209, 210, 215, 220, 221, 223, 230, 233, 244, 252, 257, 263, 277, 282, 283, 289, 291, 321], "ζ = 1/2*": [64, 66, 67, 69, 84, 88, 89, 102, 105, 107, 112, 113, 117, 120, 121, 132, 135, 141, 216, 219, 220, 225, 225, 229, 239, 240, 241, 246, 250, 272, 273, 274, 276, 276, 281, 314], "ζ = 1": [14, 31, 39, 45, 63, 70, 76, 87, 90, 92, 94, 95, 103, 109, 118, 132, 139, 139, 207, 208, 208, 216, 221, 225, 229, 230, 234, 240, 257, 258, 267, 272, 292, 295, 296, 320]}, "(0, ζ, 0)": {"ζ = 0": [0, 0, 0, 51, 62, 72, 80, 81, 82, 94, 95, 102, 104, 121, 123, 124, 131, 148, 208, 209, 210, 215, 220, 223, 227, 230, 233, 246, 252, 260, 263, 282, 289, 291, 295, 321], "ζ = 1/2*": [11, 22, 31, 45, 63, 73, 73, 85, 90, 92, 93, 100, 103, 113, 119, 131, 134, 144, 208, 208, 209, 215, 220, 224, 228, 230, 234, 242, 254, 259, 265, 277, 291, 293, 295, 320], "ζ = 1": [14, 31, 39, 45, 63, 70, 76, 87, 90, 92, 94, 95, 103, 109, 118, 132, 139, 139, 207, 208, 208, 216, 221, 225, 229, 230, 234, 240, 257, 258, 267, 272, 292, 295, 296, 320]}, "(0, 0, ζ)": {"ζ = 0": [0, 0, 0, 51, 62, 72, 81, 82, 84, 94, 95, 102, 104, 121, 123, 124, 127, 141, 208, 209, 210, 215, 220, 223, 227, 230, 243, 244, 252, 257, 277, 277, 282, 291, 320, 321], "ζ = 1/4*": [9, 21, 37, 42, 55, 79, 80, 85, 86, 93, 94, 102, 103, 108, 124, 126, 130, 140, 208, 209, 210, 213, 221, 225, 226, 231, 241, 241, 253, 256, 276, 277, 284, 290, 320, 320], "ζ = 1/2": [23, 23, 40, 40, 69, 69, 88, 88, 91, 91, 92, 92, 103, 103, 125, 125, 136, 136, 209, 209, 211, 211, 224, 224, 230, 230, 238, 238, 255, 255, 276, 276, 287, 287, 320, 320]}}, "density_of_states": {"bin_width_cm-1": 20, "percent_of_modes": [0, 2, 4, 9, 11, 13, 10, 0, 0, 0, 7, 16, 9, 9, 5, 4, 0]}, "mean_frequency_cm-1": 173, "mean_frequency_by_element_cm-1": {"K": 101, "Cu": 130, "Np": 105, "S": 233}, "debye_temperature_of_the_mean_frequency_K": 331, "widest_gap_cm-1": 59, "branch_groups": [{"branches": 18, "range_cm-1": [0, 148], "kinetic_energy_percent": {"K": 33, "Np": 29, "Cu": 27, "S": 11}}, {"branches": 18, "range_cm-1": [207, 321], "kinetic_energy_percent": {"S": 89}}], "zero_point_energy_meV_per_atom": 32.1, "vibrational_free_energy_meV_per_atom": {"50 K": 31, "100 K": 27, "200 K": 8, "298 K": -23, "600 K": -158, "1000 K": -397}, "vibrational_entropy_J_per_K_mol_atoms": {"50 K": 4.2, "100 K": 12.0, "200 K": 25.0, "298 K": 34.0, "600 K": 50.8, "1000 K": 63.4}, "isochoric_heat_capacity_J_per_K_mol_atoms": {"50 K": 7.6, "100 K": 15.3, "200 K": 21.5, "298 K": 23.3, "600 K": 24.5, "1000 K": 24.8}, "isochoric_specific_heat_at_298_K_J_per_g_K": 0.321, "mean_on_site_force_constant_N_per_m": {"K": 26, "Cu": 78, "Np": 207, "S": 109}, "rms_displacement_along_one_axis_at_298_K_Å": null, "rms_displacement_along_one_axis_at_0_K_Å": null, "rms_displacement_by_axis_at_298_K_Å": null}, "ground_state": {"method": "r²SCAN", "program": "dft", "energy_above_hull_meV_per_atom": 0, "magnetic_order": "ferromagnetic", "kind_of_order_is_decided_in_this_method": false}, "notes_on_the_results": {"notes": ["The optical frequencies at Γ are without the shift of the longitudinal modes, which takes none above the highest.", "The zone's boundary is listed only where a wave doubles the cell. The softest mode there has 55% of its kinetic energy on Np, 23% on S and 13% on Cu, and moves the atoms mostly along c.", "Every element moves unusually far, at least in one direction, so the interpolation may have made a sound branch too soft. So the displacements are unsettled and may be far off, and the sums at 50 to 200 K are less sure than the rest.", "The forces are those of its calculated ferromagnetic order at 0 K.", "The remaining notes are on the crystal's structure and ground state.", "The magnetic order is undecided, since the states that were compared may fill their orbitals differently.", "An earlier run with moments ended about 31 meV per atom below the ground state that is given, in a state of the electrons that the final runs didn't find again. So the crystal's energy is probably too high by about that, and the differences between its magnetic orders are in doubt."]}, "run_times": {"this_property": ["r²SCAN single point, 17 runs (spin-polarised): from 4.6 min (12 atoms, 192 k-points) to 12 min (24 atoms, 96 k-points) on 16 vCPUs (AMD EPYC), summing to 2.6 h.", "r²SCAN single point, 38 runs (24 atoms, 96 k-points, spin-polarised): 7.2 to 18 min each on 32 vCPUs (AMD EPYC), summing to 8.1 h.", "r²SCAN single point, with its SCF unconverged (24 atoms, 96 k-points, spin-polarised): 15 min on 16 vCPUs (AMD EPYC).", "PBEsol+U single point, 5 runs (12 atoms, spin-polarised): from 13 s (24 k-points, light settings) to 58 s (144 k-points) on 4 vCPUs (AMD EPYC), summing to 3.0 min.", "PBEsol+U search for the lowest filling of the orbitals, 2 runs (12 atoms, 12 k-points, spin-polarised, light settings): 16 s to 3.0 min each on 4 vCPUs (AMD EPYC).", "PBEsol+U relaxation (12 atoms, 80 k-points, spin-polarised, 7 steps): 70 s on 16 vCPUs (AMD EPYC).", "PBEsol+U single point with band energies, 2 runs (12 atoms, 144 k-points, spin-polarised): 30 s (bands at 50 k-points) and 38 s (bands at 67 k-points) on 16 vCPUs (AMD EPYC).", "PBEsol+U DFPT permittivity and Born charges with their ground state (12 atoms, 96 k-points, 96-point k-mesh for the field's response in a reduced basis, spin-polarised): 5.4 min on 16 vCPUs (AMD EPYC).", "phonopy, phonon spectrum and thermal properties from given force constants (12 atoms): 3 s on 4 vCPUs (AMD EPYC).", "phonopy, phonon density of states from given force constants (12 atoms): 2 s on 4 vCPUs (AMD EPYC).", "phonopy, phonon dispersion from given force constants (12 atoms): 1 s on 4 vCPUs (AMD EPYC).", "Together these used 307 vCPU-hours."]}}